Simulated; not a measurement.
{"formula": "BaHf(PO4)2", "space_group": "C2/m", "property": "point defect", "of": {"defect": "Nb on Hf's site"}, "method": {"name": "HSE06 supercell at one k-point, with the atoms held where r²SCAN left them after a search in PBEsol, and corrected for its size", "program": "VASP 6.6.1, with our DFT code for the band gap and the permittivities, and pydefect 0.10.1 for the correction"}, "notes": ["Charges from +1 to −3 were calculated, in a supercell of 48 atoms whose images lie 9.5 Å apart. There, at one mean-value k-point, away from Γ, VASP relaxed 22 defect structures with PBEsol, and then, with r²SCAN, the best at each charge that the defect held. A relaxation stops, often at its first step in the second functional, once it is predicted to gain under 4 meV more in the first or 8 meV in the second, and that gain is counted. One that runs out of steps may have up to 50 meV left. The size correction (after Kumagai and Oba) uses a static permittivity of 8.1 to 17.8 by axis.", "The remaining notes are on the crystal's structure and ground state.", "The gap in r²SCAN is typically 20 to 30% too narrow, by our tests."], "caution": "Some of these results are doubtful; see the notes after them.", "structure": {"cell": {"a": 8.546, "b": 5.313, "c": 7.892, "beta": 93.46}, "sites": [["Ba", "2a", 0, 0, 0], ["Hf", "2c", 0, 0, 0.5], ["P", "4i", 0.3636, 0, 0.719], ["O", "4i", 0.2282, 0, 0.5828], ["O", "4i", 0.313, 0, 0.8991], ["O", "8j", 0.0349, 0.2637, 0.3111]], "relaxed_in": "r²SCAN", "starting_structure": "a calculated one from the Materials Project"}, "values": {"stable_charges": null, "transition_levels": null}, "ground_state": {"method": "r²SCAN", "program": "our DFT code", "energy_above_hull_meV_per_atom": 0, "magnetic_order": "none"}, "notes_on_the_results": {"notes": ["VASP then ran HSE06 on five of the defect's structures and on the perfect cell, with the atoms held. Those are the states that were stable in r²SCAN or might become so, with any other spin that lay lowest in PBEsol but that neither of the two could hold, and the hybrid hasn't tested any other charge. The valence-band top is the perfect cell's highest level, moved by r²SCAN's step from its k-point to the true top, and the gap of 6.8 eV is HSE06's by our DFT code. These values leave out spin–orbit coupling, which narrows the ground state's gap by 0.02 eV.", "Its levels in HSE06 aren't settled, since not every run finished soundly.", "Counting from the valence-band top, the study from r²SCAN's energies, in the same gap, has (+1/0) at 3.69 eV; (0/−1) at 4.98 eV.", "These further numbers aren't settled. By HSE06's own states, at +1, 0, −1 and −2, (+1/0) lies 3.32 eV below the conduction-band bottom, and (0/−1) lies 1.96 eV below the conduction-band bottom."], "on_the_method": {"known_error": "Twenty donors' levels were 0.13 eV from measured ones on average, but the eight deeper than 0.1 eV were 0.3 off and the worst 1.2."}}, "run_times": {"this_property": ["Our DFT code, r²SCAN single point (12 atoms, 48 k-points): 9 s on 4 vCPUs (AMD EPYC).", "Our DFT code, HSE06 single point with band energies (12 atoms, 30 k-points, bands at 3 k-points): 56 s on 16 vCPUs (AMD EPYC).", "Our DFT code, r²SCAN single point with band energies (12 atoms, 108 k-points, bands at 4 k-points): 10 s on 4 vCPUs (AMD EPYC).", "Our DFT code, r²SCAN DFPT Γ-point phonons, permittivity and Born charges with their ground state (12 atoms, 48 k-points, further k-points of its own for the field's response): 26 s on 16 vCPUs (AMD EPYC).", "pydefect, finite-size charge corrections, 27 runs: 2 to 3 s each on 4 vCPUs (AMD EPYC), summing to 56 s.", "Its runs, timed or not, include those on the perfect crystal, and the semilocal search for the defect's structures."]}}